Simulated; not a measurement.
{"series": "The residual resistivity of metals with V on sites of the host, about 12 for each 100 of all the crystal's sites", "what_changes": "the host", "about": "These values are gathered from the members' own records, and the series may have further members that aren't given here. A pair of members is compared in the methods that have both. The methods disagree on it if two put it in opposite orders, each by more than any stated margin, and it's otherwise too close to tell if one is within that margin. Signs are counted likewise. A percentage is null where the mean size is within the margin. Agreement between methods doesn't show that they're right.", "quantities": [{"quantity": "the residual resistivity, in µΩ·cm", "methods_and_checks": ["The Kubo–Greenwood formula on plane-wave DFT in VASP, with our own extrapolation from an added scattering rate η to none, in three random supercells of about 200 sites, with their atoms at rest after relaxations by a learned potential and then PBEsol. The cells' scatter leaves a value unsure by several per cent or more, in all the methods alike, so close members' order is unsure. We didn't calculate whether a crystal would hold so much disorder. We compared about 680 of our results with about 3 defects for each 100 sites, in PBEsol, with the dilute limit by another method and program, which they needn't match exactly. In hosts with ample carriers, about 530 defects with no spin gave a median of 0.99 times that limit, with four fifths between 0.78 and 1.22 times, and all between 0.3 and 2.5. Another 70 weak scatterers, whose limit is under 5 µΩ·cm, gave 0.8 to 2.3 times, and 34 that were run with spin 0.2 to 1.9. In semimetals and other hosts with few carriers, 46 gave 0.1 to 3.3 times. That leaves out the cases that we call unresolved and ten whose guests lay in another place, and no larger amount was compared. The functionals share these errors, so their spread is no bound on them. This method narrowly passed its lab check on crystals. r²SCAN (or PBEsol, for three with moments) was off by a factor of 1.32 on average, where our limit for passing is 1.35, against the measured residual resistivities of 21 crystals with 2 to 26% of vacancies or solutes. It gave 0.6 to 1.3 times the measured value, but 3.5 times for one nitride whose perfect crystal is unstable. It put in the right order all ten pairs that differ only in amount, and whose measured values differ by over 20%. None had interstitials or exchanged atoms, and none was of NiAl, TiN, Ru, Mo, Rh or Ir."], "members": [{"member": "Ir (fcc), with 12.0 for each 100 of all its sites", "note": "Spin–orbit coupling, which these values lack, raised the resistivity of a lone defect of their sort by 25% in our other runs.", "r²SCAN": 29.9, "PBEsol": 29.0, "LDA": 28.1}, {"member": "Rh (fcc), with 12.0 for each 100 of all its sites", "r²SCAN": 29.9, "PBEsol": 29.1, "LDA": 28.8}, {"member": "Ru (hcp), with 12.0 for each 100 of all its sites", "r²SCAN": 28.3, "PBEsol": 27.6, "LDA": 27.6}], "agreement": {"margin": 2.0, "all methods": {"on_each_member's_sign": {"agree": 3, "disagree": 0}, "on_each_pair's_order": {"agree": 0, "disagree": 0, "too_close_to_tell": 3}}, "PBEsol against r²SCAN": {"on_each_member's_sign": {"agree": 3, "disagree": 0}, "on_each_pair's_order": {"agree": 0, "disagree": 0, "too_close_to_tell": 3}, "mean_difference": -0.8, "mean_absolute_difference_as_percent_of_the_mean_size": 2.7, "mean_absolute_difference_in_changes_between_members_as_percent_of_their_mean_size": null}, "LDA against r²SCAN": {"on_each_member's_sign": {"agree": 3, "disagree": 0}, "on_each_pair's_order": {"agree": 0, "disagree": 0, "too_close_to_tell": 3}, "mean_difference": -1.2, "mean_absolute_difference_as_percent_of_the_mean_size": 4.1, "mean_absolute_difference_in_changes_between_members_as_percent_of_their_mean_size": null}}}]}